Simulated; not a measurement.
{"formula": "La2WO6", "space_group": "P2_12_12_1", "property": "Bader charges", "method": {"name": "r²SCAN, with Bader's analysis of the density", "program": "our DFT code", "known_error": "In our tests on over 100 crystals, our DFT code's and VASP's mean charges of an element differed by 0.01 e in the median, and by about 0.3 e at most, in perchlorates, where our DFT code's match a calculation with all the electrons."}, "notes": ["Sites are numbered by element in the order of the structure's list, and are given only where an element's atoms differ by 0.05 e or more.", "A Bader charge is not an oxidation state: in a salt it's usually smaller, and in an alloy it also counts how the atoms share the space.", "Our own script averages the atoms' charges, and gives any maximum of the density on a bond between two like atoms of a non-metal or metalloid to those atoms.", "The values leave out spin–orbit coupling.", "The remaining notes are on the crystal's structure and ground state.", "In a wide-gap oxide of Ti, V, Nb, Ta, Mo or W, the gap in r²SCAN is typically 0 to 15% below the measured edge of absorption, by our tests."], "caution": "The crystal's structure or ground state is in some doubt; see the notes after the results.", "structure": {"cell": {"a": 7.517, "b": 10.39, "c": 12.809}, "sites": [["La", "4a", 0.02, 0.2229, 0.4131], ["La", "4a", 0.0676, 0.0844, 0.9154], ["La", "4a", 0.2367, 0.0476, 0.1739], ["La", "4a", 0.2387, 0.5544, 0.3657], ["W", "4a", 0.0353, 0.3778, 0.1308], ["W", "4a", 0.051, 0.7287, 0.819], ["O", "4a", 0.0011, 0.2928, 0.8162], ["O", "4a", 0.0227, 0.5576, 0.7701], ["O", "4a", 0.0256, 0.2033, 0.081], ["O", "4a", 0.0286, 0.9433, 0.0704], ["O", "4a", 0.0496, 0.5451, 0.2069], ["O", "4a", 0.0986, 0.9474, 0.4814], ["O", "4a", 0.1514, 0.2485, 0.6107], ["O", "4a", 0.1746, 0.6571, 0.9351], ["O", "4a", 0.1747, 0.3042, 0.2485], ["O", "4a", 0.1768, 0.8821, 0.8505], ["O", "4a", 0.1788, 0.8518, 0.2943], ["O", "4a", 0.2509, 0.5897, 0.5556]], "relaxed_in": "r²SCAN", "starting_structure": "a calculated one from the Materials Project"}, "values": {"mean_charges_e": {"La": 2.21, "W": 3.11, "O": -1.25}, "charges_of_unlike_sites_e": {"La1": 2.23, "La2": 2.21, "La3": 2.18, "La4": 2.22, "W1": 3.14, "W2": 3.07, "O1": -1.25, "O2": -1.25, "O3": -1.28, "O4": -1.34, "O5": -1.3, "O6": -1.24, "O7": -1.11, "O8": -1.24, "O9": -1.3, "O10": -1.25, "O11": -1.24, "O12": -1.25}, "mean_basin_volumes_Å3": {"La": 17.9, "W": 8.8, "O": 13.4}}, "ground_state": {"method": "r²SCAN", "program": "our DFT code", "energy_above_hull_meV_per_atom": 7, "magnetic_order": "none"}, "notes_on_the_results": {"notes": ["The remaining notes are on the crystal's structure and ground state.", "The crystal lies 7 meV per atom above another structure of this formula, one from the Materials Project in space group P2_12_12_1 too but with its atoms arranged differently."]}, "run_times": {"this_property": ["Our DFT code, r²SCAN single point with Bader charges (72 atoms, 54 k-points): 82 s on 16 vCPUs (AMD EPYC)."]}}